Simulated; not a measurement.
{"formula": "YMnF7", "space_group": "P2_1/c", "property": "electric field gradients and quadrupole couplings", "method": {"name": "r²SCAN+U (U = 1.7 eV on Mn)", "program": "dft", "known_error": "In our tests on 74 crystals, none a known magnet or with a U, 83 quadrupole couplings lay typically 10% from the measured ones, but small ones can be far off, and in four salts with nearly degenerate d orbitals Fe's Mössbauer splittings were mostly 1.6 to 3 times too large."}, "notes": ["The gradients are for atoms at rest. Vzz is the tensor's principal value of largest size. A coupling is the size of eQVzz/h, for the isotope's tabulated quadrupole moment Q (Stone, IAEA, INDC(NDS)-0833, 2021). A site's number counts its element's sites in the structure's order.", "The gradients are those of the magnetic state, whose order, uneven filling of the orbitals or slight distortion can give a site a gradient or an asymmetry that the structure's symmetry forbids. Where it makes a site's atoms differ, the largest is given. An NQR line leaves out the hyperfine field of that order, which would split it.", "The remaining notes are on the crystal's structure and ground state.", "In our tests on five chlorides and bromides, the gap in r²SCAN with a U was up to 1.5 eV too narrow. We have tested no fluoride, whose gap may be several eV too narrow.", "r²SCAN+U can choose the wrong magnetic order, or give one to a crystal that really has none."], "caution": "The crystal's structure or ground state is in some doubt; see the notes after the results.", "structure": {"cell": {"a": 8.622, "b": 5.317, "c": 11.582, "beta": 117.95}, "sites": [["Y", "4e", 0.1889, 0.238, 0.2637], ["Mn", "4e", 0.2744, 0.7417, 0.043], ["F", "4e", 0.0351, 0.6061, 0.7261], ["F", "4e", 0.0385, 0.7402, 0.953], ["F", "4e", 0.2603, 0.5551, 0.1693], ["F", "4e", 0.2729, 0.0224, 0.1302], ["F", "4e", 0.2808, 0.0458, 0.4608], ["F", "4e", 0.2924, 0.5695, 0.4207], ["F", "4e", 0.4887, 0.2291, 0.3633]], "relaxed_in": "r²SCAN+U (U = 1.7 eV on Mn)", "starting_structure": "a guess, made by putting other elements into another crystal's structure, and relaxing or resizing it with learned potentials"}, "values": {"sites": {"Y": {"Vzz_1e21_V_per_m2": -6.0, "asymmetry": 0.31}, "Mn": {"Vzz_1e21_V_per_m2": -0.67, "asymmetry": 0.29, "Vzz_axis": "towards a neighbouring F", "isotope": "55Mn", "quadrupole_coupling_size_MHz": 5.38, "highest_NQR_line_MHz": 1.59}, "F1": {"Vzz_1e21_V_per_m2": 5.27, "asymmetry": 0.59}, "F2": {"Vzz_1e21_V_per_m2": 15.4, "asymmetry": 0.12}, "F3": {"Vzz_1e21_V_per_m2": 14.9, "asymmetry": 0.05}, "F4": {"Vzz_1e21_V_per_m2": 15.3, "asymmetry": 0.08}, "F5": {"Vzz_1e21_V_per_m2": 14.8, "asymmetry": 0.08}, "F6": {"Vzz_1e21_V_per_m2": 15.8, "asymmetry": 0.08}, "F7": {"Vzz_1e21_V_per_m2": 15.6, "asymmetry": 0.03}}}, "ground_state": {"method": "r²SCAN+U", "program": "dft", "energy_above_hull_meV_per_atom": 0, "magnetic_order": "antiferromagnetic", "kind_of_order_is_decided_in_this_method": false}, "notes_on_the_results": {"notes": ["By Löwdin's projections, Mn's d orbitals hold 4.72 electrons, and dxy + dx²−y² − (dxz + dyz)/2 − dz² is −0.01, with z along the axis of Vzz. These counts move charge from anions to cations, so they compare only between sites with like neighbours, and to about 0.03 electron. A positive imbalance makes Vzz more positive, but uneven p orbitals, which aren't counted, often outweigh it.", "The remaining notes are on the crystal's structure and ground state.", "The magnetic order is undecided, since the lowest states are too close to rank with confidence.", "The gap depends on the order: in r²SCAN+U and on the same k-points, another state, with a net moment of 1.5 μB per formula unit, has a gap that is 0.09 eV narrower."]}, "run_times": {"this_property": ["r²SCAN+U single point with electric field gradients (36 atoms, 96 k-points, spin-polarised): 1.7 min on 16 vCPUs (AMD EPYC).", "r²SCAN+U single point (36 atoms, 96 k-points, spin-polarised): 1.7 min on 16 vCPUs (AMD EPYC).", "Together these used 55 vCPU-minutes."]}}